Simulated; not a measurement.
{"formula": "Mg4CdTe5", "space_group": "P3m1", "property": "surface energy and band edges", "of": {"face": "(0 1 -1 1)", "terminations": ["Mg, with Te at 0.30 Å, Mg at 0.78 Å and Te at 1.08 Å beneath it as cut", "Cd, with Te at 0.49 Å, Cd at 0.79 Å and Te at 1.29 Å beneath it as cut"]}, "method": {"name": "r²SCAN+rVV10 on a slab", "program": "dft"}, "notes": ["The cut isn't flat, but goes round some atoms.", "The cut breaks 4.7 Mg–Te (2.78 to 2.79 Å) and 1.8 Cd–Te (2.82 to 2.83 Å) bonds per nm², for the two new faces together.", "The slab's two sides differ, so its energy and stress are their means, and any pair of numbers is in the order of the terminations.", "The slab is bare and stoichiometric. A learned potential (PET-OMat) chose its cut and starting positions, from which r²SCAN+rVV10 relaxed it, with its middle held.", "The values leave out spin–orbit coupling.", "The remaining notes are on the crystal's structure and ground state.", "The gap in r²SCAN+rVV10 is typically 20 to 30% too narrow, by our tests.", "With spin–orbit coupling a gap in r²SCAN+rVV10 is usually too narrow, so it needn't be nearer the real one than the gap without."], "caution": "Some of these results are doubtful; see the notes after them.", "values": {"mean_surface_energy_J_per_m2": null, "ionisation_energy_eV": null, "electron_affinity_eV": null}, "structure": {"cell": {"a": 4.57, "c": 37.234}, "sites": [["Mg", "1a", 0, 0, 0], ["Mg", "1a", 0, 0, 0.199], ["Mg", "1a", 0, 0, 0.3981], ["Mg", "1a", 0, 0, 0.5997], ["Mg", "1a", 0, 0, 0.8012], ["Mg", "1b", "1/3", "2/3", 0.0995], ["Mg", "1b", "1/3", "2/3", 0.2986], ["Mg", "1b", "1/3", "2/3", 0.9005], ["Cd", "1b", "1/3", "2/3", 0.498], ["Cd", "1b", "1/3", "2/3", 0.6995], ["Te", "1a", 0, 0, 0.124], ["Te", "1a", 0, 0, 0.323], ["Te", "1a", 0, 0, 0.5247], ["Te", "1a", 0, 0, 0.7261], ["Te", "1a", 0, 0, 0.925], ["Te", "1b", "1/3", "2/3", 0.0245], ["Te", "1b", "1/3", "2/3", 0.2235], ["Te", "1b", "1/3", "2/3", 0.4221], ["Te", "1b", "1/3", "2/3", 0.6236], ["Te", "1b", "1/3", "2/3", 0.8254]], "relaxed_in": "r²SCAN+rVV10", "starting_structure": "a calculated one from the Alexandria database", "slab": {"atoms": 60, "thickness_A": 11.8, "surface_cell": {"a": 4.57, "b": 37.51, "gamma": 93.5}}}, "ground_state": {"method": "r²SCAN+rVV10", "program": "dft", "energy_above_hull_meV_per_atom": 1, "magnetic_order": "none"}, "notes_on_the_results": {"notes": ["More than 3.5 Å below the face, neighbouring atoms move 0.8 Å against each other as the slab relaxes, so it may no longer be a piece of this crystal. So its figures are unreliable, and none is given as a value.", "The remaining notes are on the crystal's structure and ground state.", "The ground state's band edges weren't searched for again with spin–orbit coupling, so its gap with that may be too wide."], "on_the_method": {"known_error": "None applies, since it gives no value."}}, "run_times": {"this_property": ["The learned potential PET-OMat, first guess at the structure, which DFT may not use (20 atoms): 11 s on 4 vCPUs (AMD EPYC).", "The learned potential PET-OMat, screening and relaxations of candidate slabs, 4 runs (at most 128 atoms): from 51 s (1 face) to 11 min (15 faces) on 16 vCPUs, summing to 16 min.", "r²SCAN+rVV10 single point, 11 runs: from 27 s (60 atoms, 3 k-points, cell with vacuum) to 9.0 min (100 atoms, 24 k-points, cell with vacuum) on 16 vCPUs (AMD EPYC), summing to 38 min.", "r²SCAN+rVV10 single point, 2 runs (20 atoms, 35 k-points): 56 to 81 s each on 4 vCPUs (AMD EPYC).", "r²SCAN+rVV10 single point, 3 runs (20 atoms): from 36 s (33 k-points) to 1.9 min (63 k-points) on 4 vCPUs, summing to 3.2 min.", "r²SCAN+rVV10 single point (60 atoms, 5 k-points, cell with vacuum): 5 s on one H100 GPU.", "r²SCAN+rVV10 single point, 2 runs (cell with vacuum): 74 s (60 atoms, 7 k-points) and 78 s (100 atoms, 3 k-points) on 16 vCPUs (AMD EPYC).", "r²SCAN+rVV10 relaxation in a fixed cell, 2 runs (cell with vacuum): 69 s (60 atoms, 4 k-points, 5 steps) and 3.0 min (100 atoms, 3 k-points, 4 steps) on 16 vCPUs (AMD EPYC).", "r²SCAN+rVV10 relaxation in a fixed cell (60 atoms, 4 k-points, cell with vacuum, 7 steps): 8 s on one H100 GPU.", "r²SCAN+rVV10 relaxation in a fixed cell, 2 runs (cell with vacuum): 2.9 min (100 atoms, 4 k-points, 5 steps) and 3.9 min (160 atoms, 3 k-points, 4 steps) on 16 vCPUs (AMD EPYC).", "r²SCAN+rVV10 single point with band energies, 2 runs (cell with vacuum): 6.0 min (100 atoms, 5 k-points, bands at 13 k-points) and 13 min (160 atoms, 3 k-points, bands at 11 k-points) on 16 vCPUs (AMD EPYC).", "r²SCAN+rVV10 single point with band energies (20 atoms, 25 k-points, bands at 1 k-point): 21 s on 4 vCPUs (AMD EPYC).", "HSE06 single point (20 atoms, 25 k-points): 45 s on 16 vCPUs (Intel Xeon).", "HSE06 single point, 2 runs (cell with vacuum): 3.5 min (60 atoms, 3 k-points) and 7.5 min (100 atoms, 2 k-points) on 16 vCPUs (AMD EPYC).", "Together these used 27 vCPU-hours and 13 s of an H100.", "These runs were for 4 cuts of its faces together."]}}